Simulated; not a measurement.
{"material": "amorphous Si₀.₆Be₀.₄O₁.₆ on GaN", "family": "amorphous insulators on GaN and silicon carbide", "design": {"channel": "GaN", "host": "Si", "guest": "Be", "share": 0.4, "nitrogen": 0}, "what": "one periodic stack of amorphous Si₀.₆Be₀.₄O₁.₆ and GaN(0001), with two interfaces", "formula": "Be20Ga120H18N120O89Si30", "method": "Quenched from the melt with the learned potential PET-MAD, and partly relaxed in r²SCAN with the channel's inner planes held. The barriers use this stack's line-up, HSE06 edges for the channel, and dielectric-dependent PBE0 edges for the vibrating glass. The channel is two mirrored halves, whose backs are capped with hydrogen and face each other across a gap.", "check_against_measurements": {"summary": "Barriers for holes were compared with 18 photoemission values from three groups, mostly of simple oxides on GaN. A change of insulator within one group's values was 0.63 eV off, against 1.03 eV for predicting no change, but among the metal oxides alone it was hardly better than predicting no change. Barriers for electrons failed the same check (1.6 eV off, no better than no change), and oxynitrides, the interface's own dipole and the other properties are unchecked.", "properties": {"barrier for holes": {"bar": "missed, with an error in a change of 0.63 eV, where 0.5 was allowed and predicting no change gives 1.03", "least_change_taken_as_resolved": "0.65 eV"}}, "failed": {"barrier for electrons": "an error in a change of 1.63 eV, against a bar of 0.50 and 1.60 for predicting no change"}}, "known_limit": "Against 12 measured cases on GaN and SiC, ten of this method's conduction edges were within about 0.8 eV, as often high as low. MgO's was about 3 eV too low, and that of an oxide of Al and Ti 1.5 eV too high. So a change in the barrier for electrons between insulators was no better than predicting none.", "caveats": ["By our own rule, a cell is partly crystallised if its cations' strongest Bragg peak is over half a perfect crystal's. Glassy ones have 0.15 to 0.4 of it, and some lie between.", "The hybrid's gaps of these glasses can miss those of real films by about 2 eV either way. Silica's is 9.9 eV against a measured 8.9 (Afanas'ev and Stesmans, 2000), and MgO's barriers on GaN are 2.3 eV for holes and 0.1 for electrons, against a measured 1.2 and 2.8 (Supardan and colleagues, 2019)."], "against_photoemission": "This very pair wasn't compared. In the check's SiO₂ on GaN, the barrier for holes is within 0.1 eV of the median of 2 series of measurements (whose values span 1.2 eV). This design may miss by another amount.", "quench_ps": 13.8, "partly_crystallised": false, "strongest_bragg_peak_of_the_cations": 0.188, "barriers_ev": {"electrons": 4.242, "holes": 1.87}, "r2scan_gap_at_one_k_point_ev": 0.823, "largest_force_left_ev_angstrom": 0.065, "structure_from_learned_potential": {"lattice_angstrom": [[9.567, 5.524, 0.0], [-9.567, 5.524, 0.0], [0.0, 0.0, 46.982]], "sites_fractional": [["Ga", 0.9991, 0.5068, 0.5974], ["Ga", 0.1732, 0.8495, 0.5947], ["Ga", 0.0029, 0.0115, 0.5968], ["Ga", 0.1792, 0.3589, 0.5969], ["Ga", 0.326, 0.6543, 0.5952], ["Ga", 0.3318, 0.1647, 0.5961], ["Ga", 0.5029, 0.5105, 0.5966], ["Ga", 0.6654, 0.8353, 0.5971], ["Ga", 0.5009, 0.9997, 0.5981], ["Ga", 0.6692, 0.3391, 0.5984], ["Ga", 0.832, 0.6727, 0.5962], ["Ga", 0.8363, 0.1716, 0.5919], ["N", 0.1658, 0.6753, 0.5846], ["N", 0.3425, 0.0039, 0.5814], ["N", 0.1706, 0.1814, 0.5839], ["N", 0.343, 0.5032, 0.5787], ["N", 0.4944, 0.83, 0.5844], ["N", 0.5004, 0.3365, 0.5858], ["N", 0.6694, 0.6734, 0.5822], ["N", 0.8328, 0.0035, 0.5833], ["N", 0.6677, 0.1696, 0.5843], ["N", 0.8319, 0.5057, 0.583], ["N", 0.003, 0.8418, 0.5842], ["N", 0.0026, 0.3397, 0.5838], ["Ga", 0.1666, 0.6677, 0.542], ["Ga", 0.335, 0.0005, 0.5407], ["Ga", 0.1678, 0.1696, 0.5423], ["Ga", 0.3346, 0.4998, 0.5395], ["Ga", 0.4991, 0.8326, 0.5424], ["Ga", 0.5, 0.3344, 0.5428], ["Ga", 0.6663, 0.667, 0.5415], ["Ga", 0.833, 0.999, 0.5413], ["Ga", 0.6653, 0.167, 0.5418], ["Ga", 0.8327, 0.5006, 0.5419], ["Ga", 0.9999, 0.8338, 0.5418], ["Ga", 0.0019, 0.335, 0.5414], ["N", 0.0, 0.5, 0.5283], ["N", 0.1667, 0.8333, 0.5283], ["N", 0.0, 0.0, 0.5283], ["N", 0.1667, 0.3333, 0.5283], ["N", 0.3333, 0.6667, 0.5283], ["N", 0.3333, 0.1667, 0.5283], ["N", 0.5, 0.5, 0.5283], ["N", 0.6667, 0.8333, 0.5283], ["N", 0.5, 0.0, 0.5283], ["N", 0.6667, 0.3333, 0.5283], ["N", 0.8333, 0.6667, 0.5283], ["N", 0.8333, 0.1667, 0.5283], ["Ga", 0.0, 0.5, 0.4866], ["Ga", 0.1667, 0.8333, 0.4866], ["Ga", 0.0, 0.0, 0.4866], ["Ga", 0.1667, 0.3333, 0.4866], ["Ga", 0.3333, 0.6667, 0.4866], ["Ga", 0.3333, 0.1667, 0.4866], ["Ga", 0.5, 0.5, 0.4866], ["Ga", 0.6667, 0.8333, 0.4866], ["Ga", 0.5, 0.0, 0.4866], ["Ga", 0.6667, 0.3333, 0.4866], ["Ga", 0.8333, 0.6667, 0.4866], ["Ga", 0.8333, 0.1667, 0.4866], ["N", 0.1667, 0.6667, 0.473], ["N", 0.3333, 1.0, 0.473], ["N", 0.1667, 0.1667, 0.473], ["N", 0.3333, 0.5, 0.473], ["N", 0.5, 0.8333, 0.473], ["N", 0.5, 0.3333, 0.473], ["N", 0.6667, 0.6667, 0.473], ["N", 0.8333, 1.0, 0.473], ["N", 0.6667, 0.1667, 0.473], ["N", 0.8333, 0.5, 0.473], ["N", 0.0, 0.8333, 0.473], ["N", 1.0, 0.3333, 0.473], ["Ga", 0.1667, 0.6667, 0.4314], ["Ga", 0.3333, 1.0, 0.4314], ["Ga", 0.1667, 0.1667, 0.4314], ["Ga", 0.3333, 0.5, 0.4314], ["Ga", 0.5, 0.8333, 0.4314], ["Ga", 0.5, 0.3333, 0.4314], ["Ga", 0.6667, 0.6667, 0.4314], ["Ga", 0.8333, 1.0, 0.4314], ["Ga", 0.6667, 0.1667, 0.4314], ["Ga", 0.8333, 0.5, 0.4314], ["Ga", 0.0, 0.8333, 0.4314], ["Ga", 1.0, 0.3333, 0.4314], ["N", 0.0, 0.5, 0.4177], ["N", 0.1667, 0.8333, 0.4177], ["N", 0.0, 0.0, 0.4177], ["N", 0.1667, 0.3333, 0.4177], ["N", 0.3333, 0.6667, 0.4177], ["N", 0.3333, 0.1667, 0.4177], ["N", 0.5, 0.5, 0.4177], ["N", 0.6667, 0.8333, 0.4177], ["N", 0.5, 0.0, 0.4177], ["N", 0.6667, 0.3333, 0.4177], ["N", 0.8333, 0.6667, 0.4177], ["N", 0.8333, 0.1667, 0.4177], ["Ga", 0.0, 0.5, 0.3761], ["Ga", 0.1667, 0.8333, 0.3761], ["Ga", 0.0, 0.0, 0.3761], ["Ga", 0.1667, 0.3333, 0.3761], ["Ga", 0.3333, 0.6667, 0.3761], ["Ga", 0.3333, 0.1667, 0.3761], ["Ga", 0.5, 0.5, 0.3761], ["Ga", 0.6667, 0.8333, 0.3761], ["Ga", 0.5, 0.0, 0.3761], ["Ga", 0.6667, 0.3333, 0.3761], ["Ga", 0.8333, 0.6667, 0.3761], ["Ga", 0.8333, 0.1667, 0.3761], ["N", 0.1667, 0.6667, 0.3625], ["N", 0.3333, 1.0, 0.3625], ["N", 0.1667, 0.1667, 0.3625], ["N", 0.3333, 0.5, 0.3625], ["N", 0.5, 0.8333, 0.3625], ["N", 0.5, 0.3333, 0.3625], ["N", 0.6667, 0.6667, 0.3625], ["N", 0.8333, 1.0, 0.3625], ["N", 0.6667, 0.1667, 0.3625], ["N", 0.8333, 0.5, 0.3625], ["N", 0.0, 0.8333, 0.3625], ["N", 1.0, 0.3333, 0.3625], ["H", 0.3333, 1.0, 0.3407], ["H", 0.1667, 0.1667, 0.3407], ["H", 0.3333, 0.5, 0.3407], ["H", 0.5, 0.8333, 0.3407], ["H", 0.6667, 0.6667, 0.3407], ["H", 0.6667, 0.1667, 0.3407], ["H", 0.8333, 0.5, 0.3407], ["H", 0.0, 0.8333, 0.3407], ["H", 1.0, 0.3333, 0.3407], ["Ga", 0.0008, 0.4988, 0.0027], ["Ga", 0.1678, 0.8311, 0.002], ["Ga", 0.9923, 0.9905, 0.9988], ["Ga", 0.1675, 0.3332, 0.9998], ["Ga", 0.3248, 0.657, 0.9973], ["Ga", 0.3314, 0.1618, 0.0007], ["Ga", 0.4994, 0.4894, 0.9986], ["Ga", 0.6643, 0.8358, 0.0], ["Ga", 0.4975, 0.9961, 0.0022], ["Ga", 0.6654, 0.3283, 0.0014], ["Ga", 0.8316, 0.6604, 0.9956], ["Ga", 0.8384, 0.1669, 0.9987], ["N", 0.168, 0.6644, 0.0145], ["N", 0.3323, 0.996, 0.0156], ["N", 0.1609, 0.1597, 0.0126], ["N", 0.3379, 0.4999, 0.0128], ["N", 0.4924, 0.824, 0.0127], ["N", 0.4983, 0.3245, 0.0151], ["N", 0.6681, 0.6665, 0.0101], ["N", 0.8314, 0.9987, 0.0143], ["N", 0.6678, 0.159, 0.0136], ["N", 0.832, 0.5019, 0.0141], ["N", 0.996, 0.8252, 0.012], ["N", 0.9976, 0.3312, 0.0142], ["Ga", 0.1679, 0.6666, 0.0556], ["Ga", 0.3334, 0.0001, 0.0562], ["Ga", 0.1656, 0.1654, 0.0546], ["Ga", 0.3344, 0.5006, 0.0545], ["Ga", 0.4984, 0.8311, 0.0548], ["Ga", 0.4997, 0.3321, 0.0557], ["Ga", 0.6675, 0.6665, 0.0538], ["Ga", 0.8335, 0.0006, 0.0552], ["Ga", 0.6677, 0.1658, 0.0552], ["Ga", 0.8331, 0.5013, 0.0553], ["Ga", 0.9986, 0.8318, 0.0545], ["Ga", 0.9992, 0.3323, 0.0554], ["N", 0.0, 0.5, 0.0689], ["N", 0.1667, 0.8333, 0.0689], ["N", 0.0, 0.0, 0.0689], ["N", 0.1667, 0.3333, 0.0689], ["N", 0.3333, 0.6667, 0.0689], ["N", 0.3333, 0.1667, 0.0689], ["N", 0.5, 0.5, 0.0689], ["N", 0.6667, 0.8333, 0.0689], ["N", 0.5, 0.0, 0.0689], ["N", 0.6667, 0.3333, 0.0689], ["N", 0.8333, 0.6667, 0.0689], ["N", 0.8333, 0.1667, 0.0689], ["Ga", 0.0, 0.5, 0.1106], ["Ga", 0.1667, 0.8333, 0.1106], ["Ga", 0.0, 0.0, 0.1106], ["Ga", 0.1667, 0.3333, 0.1106], ["Ga", 0.3333, 0.6667, 0.1106], ["Ga", 0.3333, 0.1667, 0.1106], ["Ga", 0.5, 0.5, 0.1106], ["Ga", 0.6667, 0.8333, 0.1106], ["Ga", 0.5, 0.0, 0.1106], ["Ga", 0.6667, 0.3333, 0.1106], ["Ga", 0.8333, 0.6667, 0.1106], ["Ga", 0.8333, 0.1667, 0.1106], ["N", 0.1667, 0.6667, 0.1242], ["N", 0.3333, 1.0, 0.1242], ["N", 0.1667, 0.1667, 0.1242], ["N", 0.3333, 0.5, 0.1242], ["N", 0.5, 0.8333, 0.1242], ["N", 0.5, 0.3333, 0.1242], ["N", 0.6667, 0.6667, 0.1242], ["N", 0.8333, 1.0, 0.1242], ["N", 0.6667, 0.1667, 0.1242], ["N", 0.8333, 0.5, 0.1242], ["N", 0.0, 0.8333, 0.1242], ["N", 1.0, 0.3333, 0.1242], ["Ga", 0.1667, 0.6667, 0.1658], ["Ga", 0.3333, 1.0, 0.1658], ["Ga", 0.1667, 0.1667, 0.1658], ["Ga", 0.3333, 0.5, 0.1658], ["Ga", 0.5, 0.8333, 0.1658], ["Ga", 0.5, 0.3333, 0.1658], ["Ga", 0.6667, 0.6667, 0.1658], ["Ga", 0.8333, 1.0, 0.1658], ["Ga", 0.6667, 0.1667, 0.1658], ["Ga", 0.8333, 0.5, 0.1658], ["Ga", 0.0, 0.8333, 0.1658], ["Ga", 1.0, 0.3333, 0.1658], ["N", 0.0, 0.5, 0.1795], ["N", 0.1667, 0.8333, 0.1795], ["N", 0.0, 0.0, 0.1795], ["N", 0.1667, 0.3333, 0.1795], ["N", 0.3333, 0.6667, 0.1795], ["N", 0.3333, 0.1667, 0.1795], ["N", 0.5, 0.5, 0.1795], ["N", 0.6667, 0.8333, 0.1795], ["N", 0.5, 0.0, 0.1795], ["N", 0.6667, 0.3333, 0.1795], ["N", 0.8333, 0.6667, 0.1795], ["N", 0.8333, 0.1667, 0.1795], ["Ga", 0.0, 0.5, 0.2211], ["Ga", 0.1667, 0.8333, 0.2211], ["Ga", 0.0, 0.0, 0.2211], ["Ga", 0.1667, 0.3333, 0.2211], ["Ga", 0.3333, 0.6667, 0.2211], ["Ga", 0.3333, 0.1667, 0.2211], ["Ga", 0.5, 0.5, 0.2211], ["Ga", 0.6667, 0.8333, 0.2211], ["Ga", 0.5, 0.0, 0.2211], ["Ga", 0.6667, 0.3333, 0.2211], ["Ga", 0.8333, 0.6667, 0.2211], ["Ga", 0.8333, 0.1667, 0.2211], ["N", 0.1667, 0.6667, 0.2347], ["N", 0.3333, 1.0, 0.2347], ["N", 0.1667, 0.1667, 0.2347], ["N", 0.3333, 0.5, 0.2347], ["N", 0.5, 0.8333, 0.2347], ["N", 0.5, 0.3333, 0.2347], ["N", 0.6667, 0.6667, 0.2347], ["N", 0.8333, 1.0, 0.2347], ["N", 0.6667, 0.1667, 0.2347], ["N", 0.8333, 0.5, 0.2347], ["N", 0.0, 0.8333, 0.2347], ["N", 1.0, 0.3333, 0.2347], ["H", 0.3333, 1.0, 0.2565], ["H", 0.1667, 0.1667, 0.2565], ["H", 0.3333, 0.5, 0.2565], ["H", 0.5, 0.8333, 0.2565], ["H", 0.6667, 0.6667, 0.2565], ["H", 0.6667, 0.1667, 0.2565], ["H", 0.8333, 0.5, 0.2565], ["H", 0.0, 0.8333, 0.2565], ["H", 1.0, 0.3333, 0.2565], ["O", 0.8288, 0.6037, 0.9528], ["O", 0.6101, 0.71, 0.7758], ["Be", 0.9135, 0.7781, 0.8148], ["Be", 0.6737, 0.9591, 0.6558], ["O", 0.2906, 0.9094, 0.7759], ["Si", 0.9627, 0.0814, 0.8321], ["Si", 0.17, 0.7581, 0.7882], ["O", 0.7613, 0.3726, 0.8693], ["O", 0.0903, 0.2136, 0.8177], ["Si", 0.5329, 0.7743, 0.7024], ["Si", 0.2017, 0.3309, 0.6763], ["Si", 0.7819, 0.0147, 0.883], ["O", 0.624, 0.9543, 0.778], ["Be", 0.9353, 0.4962, 0.7024], ["O", 0.183, 0.8738, 0.8741], ["Si", 0.1668, 0.0907, 0.6492], ["Be", 0.1694, 0.5312, 0.7646], ["O", 0.8912, 0.8154, 0.6846], ["O", 0.0106, 0.5351, 0.9634], ["O", 0.8461, 0.9769, 0.7688], ["O", 0.2195, 0.3375, 0.8756], ["O", 0.3031, 0.844, 0.6706], ["O", 0.889, 0.6671, 0.8933], ["O", 0.0558, 0.7555, 0.6548], ["O", 0.215, 0.7064, 0.8163], ["O", 0.5305, 0.4352, 0.9643], ["Si", 0.3648, 0.6551, 0.9282], ["Si", 0.4595, 0.9748, 0.6692], ["O", 0.0035, 0.9928, 0.7275], ["O", 0.6065, 0.2856, 0.825], ["Si", 0.0637, 0.7285, 0.8886], ["Si", 0.499, 0.4707, 0.9328], ["O", 0.3768, 0.7034, 0.7135], ["O", 0.8548, 0.4648, 0.7296], ["O", 0.103, 0.5964, 0.6934], ["O", 0.4884, 0.5674, 0.633], ["O", 0.8455, 0.4069, 0.9189], ["Be", 0.0862, 0.9527, 0.8002], ["Si", 0.0351, 0.9202, 0.7027], ["O", 0.8008, 0.9603, 0.9141], ["O", 0.6658, 0.9067, 0.9618], ["O", 0.9363, 0.2162, 0.7139], ["O", 0.9299, 0.0688, 0.8658], ["O", 0.2316, 0.5165, 0.6242], ["O", 0.8542, 0.3453, 0.6811], ["O", 0.2633, 0.5634, 0.9025], ["Si", 0.2259, 0.2417, 0.9014], ["O", 0.193, 0.838, 0.9622], ["O", 0.8284, 0.2197, 0.7736], ["O", 0.084, 0.2255, 0.761], ["O", 0.8952, 0.1502, 0.9591], ["O", 0.2617, 0.0528, 0.6285], ["Si", 0.3283, 0.9869, 0.9504], ["O", 0.9138, 0.9216, 0.9626], ["O", 0.2915, 0.499, 0.6772], ["O", 0.4449, 0.6827, 0.8291], ["O", 0.4718, 0.9848, 0.9619], ["Be", 0.022, 0.0548, 0.7569], ["Si", 0.8267, 0.9859, 0.9477], ["O", 0.1865, 0.5241, 0.8476], ["O", 0.5782, 0.3452, 0.719], ["O", 0.0156, 0.0344, 0.6348], ["O", 0.6489, 0.8469, 0.7274], ["O", 0.0045, 0.3755, 0.8846], ["O", 0.6779, 0.34, 0.6372], ["O", 0.1477, 0.0372, 0.7734], ["Si", 0.8513, 0.4648, 0.9504], ["O", 0.6216, 0.1407, 0.7326], ["O", 0.5366, 0.447, 0.7933], ["O", 0.1674, 0.3603, 0.9629], ["O", 0.7977, 0.6839, 0.6345], ["Si", 0.7095, 0.4409, 0.7407], ["Si", 0.1708, 0.4507, 0.878], ["Si", 0.3021, 0.0542, 0.7661], ["Si", 0.6735, 0.8584, 0.7607], ["O", 0.3422, 0.9958, 0.9169], ["O", 0.4575, 0.5902, 0.9392], ["Be", 0.3463, 0.5376, 0.6462], ["Si", 0.8427, 0.3189, 0.8911], ["Si", 0.1477, 0.7548, 0.6832], ["O", 0.9548, 0.4806, 0.6343], ["O", 0.2132, 0.4761, 0.791], ["O", 0.1057, 0.8226, 0.7092], ["O", 0.739, 0.3277, 0.9668], ["Be", 0.1291, 0.6209, 0.8413], ["O", 0.8186, 0.0677, 0.8192], ["O", 0.2328, 0.1172, 0.885], ["O", 0.4653, 0.8161, 0.9204], ["O", 0.1146, 0.689, 0.9164], ["O", 0.5801, 0.6919, 0.6817], ["O", 0.0126, 0.62, 0.8599], ["O", 0.0506, 0.7972, 0.8001], ["Be", 0.5371, 0.9063, 0.9453], ["O", 0.7735, 0.6615, 0.8094], ["O", 0.374, 0.3358, 0.9174], ["Be", 0.7146, 0.2237, 0.757], ["Si", 0.6609, 0.6013, 0.7844], ["O", 0.1494, 0.0327, 0.6806], ["Be", 0.1382, 0.3146, 0.7926], ["O", 0.1935, 0.2739, 0.7081], ["Be", 0.1451, 0.6792, 0.9482], ["O", 0.761, 0.1505, 0.89], ["O", 0.1561, 0.4608, 0.733], ["Si", 0.8212, 0.4217, 0.6544], ["O", 0.6545, 0.896, 0.8655], ["Be", 0.5458, 0.7868, 0.8475], ["Be", 0.2942, 0.5906, 0.8188], ["O", 0.9758, 0.9426, 0.8217], ["Si", 0.5533, 0.3095, 0.796], ["O", 0.2586, 0.2647, 0.652], ["Be", 0.0596, 0.2435, 0.9464], ["O", 0.1281, 0.6426, 0.7644], ["O", 0.7184, 0.5802, 0.7533], ["O", 0.5596, 0.9137, 0.6817], ["O", 0.5178, 0.0046, 0.6368], ["O", 0.8362, 0.5491, 0.6757], ["Si", 0.3138, 0.0302, 0.8849], ["O", 0.3562, 0.0967, 0.7337], ["O", 0.0882, 0.1839, 0.9205], ["Si", 0.9013, 0.2238, 0.6805], ["O", 0.6352, 0.5375, 0.9128], ["Si", 0.7847, 0.0725, 0.7866], ["Si", 0.8919, 0.7069, 0.6622], ["Si", 0.5103, 0.1735, 0.7182], ["Be", 0.2373, 0.5734, 0.7063], ["Be", 0.5885, 0.2389, 0.8554], ["O", 0.48, 0.1114, 0.6855], ["O", 0.4583, 0.1124, 0.8678], ["O", 0.2802, 0.6591, 0.9576], ["Be", 0.7847, 0.6213, 0.92], ["O", 0.6636, 0.8437, 0.6357], ["O", 0.7945, 0.1029, 0.6604], ["O", 0.3202, 0.1161, 0.9632], ["O", 0.049, 0.2889, 0.6639], ["Si", 0.0892, 0.2922, 0.7302], ["Be", 0.8542, 0.5386, 0.8711], ["O", 0.4074, 0.1778, 0.7866], ["O", 0.6697, 0.3347, 0.7697], ["Be", 0.6079, 0.6962, 0.6504]]}, "structure_after_r2scan": {"lattice_angstrom": [[9.567, 5.524, 0.0], [-9.567, 5.524, 0.0], [0.0, 0.0, 46.982]], "sites_fractional": [["Ga", 0.9974, 0.5061, 0.5984], ["Ga", 0.1728, 0.8529, 0.5968], ["Ga", 0.0, 0.0092, 0.5974], ["Ga", 0.1775, 0.3581, 0.5971], ["Ga", 0.3239, 0.6536, 0.596], ["Ga", 0.3288, 0.1616, 0.5966], ["Ga", 0.5013, 0.5089, 0.5971], ["Ga", 0.6637, 0.8343, 0.5976], ["Ga", 0.4987, 0.9986, 0.5982], ["Ga", 0.6675, 0.3368, 0.5991], ["Ga", 0.8305, 0.6724, 0.5969], ["Ga", 0.8354, 0.1718, 0.5925], ["N", 0.1642, 0.676, 0.5855], ["N", 0.3411, 0.0039, 0.5813], ["N", 0.1687, 0.1798, 0.5844], ["N", 0.3416, 0.5032, 0.5791], ["N", 0.4931, 0.8291, 0.5847], ["N", 0.4983, 0.3345, 0.5862], ["N", 0.6676, 0.6723, 0.5825], ["N", 0.8311, 0.003, 0.5836], ["N", 0.6663, 0.1684, 0.5844], ["N", 0.8301, 0.5048, 0.5836], ["N", 0.0014, 0.8408, 0.5844], ["N", 0.002, 0.34, 0.5839], ["Ga", 0.1663, 0.6683, 0.5427], ["Ga", 0.3346, 0.0001, 0.5409], ["Ga", 0.1675, 0.1694, 0.5426], ["Ga", 0.3346, 0.5, 0.5398], ["Ga", 0.4987, 0.8323, 0.5427], ["Ga", 0.4997, 0.334, 0.5431], ["Ga", 0.6663, 0.667, 0.5418], ["Ga", 0.8328, 0.9991, 0.5416], ["Ga", 0.6651, 0.1669, 0.542], ["Ga", 0.8325, 0.5007, 0.5424], ["Ga", 1.0, 0.8336, 0.5422], ["Ga", 0.0017, 0.3352, 0.5416], ["N", 0.0, 0.5, 0.5283], ["N", 0.1667, 0.8333, 0.5283], ["N", 0.0, 0.0, 0.5283], ["N", 0.1667, 0.3333, 0.5283], ["N", 0.3333, 0.6667, 0.5283], ["N", 0.3333, 0.1667, 0.5283], ["N", 0.5, 0.5, 0.5283], ["N", 0.6667, 0.8333, 0.5283], ["N", 0.5, 0.0, 0.5283], ["N", 0.6667, 0.3333, 0.5283], ["N", 0.8333, 0.6667, 0.5283], ["N", 0.8333, 0.1667, 0.5283], ["Ga", 0.0, 0.5, 0.4866], ["Ga", 0.1667, 0.8333, 0.4866], ["Ga", 0.0, 0.0, 0.4866], ["Ga", 0.1667, 0.3333, 0.4866], ["Ga", 0.3333, 0.6667, 0.4866], ["Ga", 0.3333, 0.1667, 0.4866], ["Ga", 0.5, 0.5, 0.4866], ["Ga", 0.6667, 0.8333, 0.4866], ["Ga", 0.5, 0.0, 0.4866], ["Ga", 0.6667, 0.3333, 0.4866], ["Ga", 0.8333, 0.6667, 0.4866], ["Ga", 0.8333, 0.1667, 0.4866], ["N", 0.1667, 0.6667, 0.473], ["N", 0.3333, 1.0, 0.473], ["N", 0.1667, 0.1667, 0.473], ["N", 0.3333, 0.5, 0.473], ["N", 0.5, 0.8333, 0.473], ["N", 0.5, 0.3333, 0.473], ["N", 0.6667, 0.6667, 0.473], ["N", 0.8333, 1.0, 0.473], ["N", 0.6667, 0.1667, 0.473], ["N", 0.8333, 0.5, 0.473], ["N", 0.0, 0.8333, 0.473], ["N", 1.0, 0.3333, 0.473], ["Ga", 0.1667, 0.6667, 0.4314], ["Ga", 0.3333, 1.0, 0.4314], ["Ga", 0.1667, 0.1667, 0.4314], ["Ga", 0.3333, 0.5, 0.4314], ["Ga", 0.5, 0.8333, 0.4314], ["Ga", 0.5, 0.3333, 0.4314], ["Ga", 0.6667, 0.6667, 0.4314], ["Ga", 0.8333, 1.0, 0.4314], ["Ga", 0.6667, 0.1667, 0.4314], ["Ga", 0.8333, 0.5, 0.4314], ["Ga", 0.0, 0.8333, 0.4314], ["Ga", 1.0, 0.3333, 0.4314], ["N", 0.0, 0.5, 0.4177], ["N", 0.1667, 0.8333, 0.4177], ["N", 0.0, 0.0, 0.4177], ["N", 0.1667, 0.3333, 0.4177], ["N", 0.3333, 0.6667, 0.4177], ["N", 0.3333, 0.1667, 0.4177], ["N", 0.5, 0.5, 0.4177], ["N", 0.6667, 0.8333, 0.4177], ["N", 0.5, 0.0, 0.4177], ["N", 0.6667, 0.3333, 0.4177], ["N", 0.8333, 0.6667, 0.4177], ["N", 0.8333, 0.1667, 0.4177], ["Ga", 0.0, 0.5, 0.3761], ["Ga", 0.1667, 0.8333, 0.3761], ["Ga", 0.0, 0.0, 0.3761], ["Ga", 0.1667, 0.3333, 0.3761], ["Ga", 0.3333, 0.6667, 0.3761], ["Ga", 0.3333, 0.1667, 0.3761], ["Ga", 0.5, 0.5, 0.3761], ["Ga", 0.6667, 0.8333, 0.3761], ["Ga", 0.5, 0.0, 0.3761], ["Ga", 0.6667, 0.3333, 0.3761], ["Ga", 0.8333, 0.6667, 0.3761], ["Ga", 0.8333, 0.1667, 0.3761], ["N", 0.1667, 0.6667, 0.3625], ["N", 0.3333, 1.0, 0.3625], ["N", 0.1667, 0.1667, 0.3625], ["N", 0.3333, 0.5, 0.3625], ["N", 0.5, 0.8333, 0.3625], ["N", 0.5, 0.3333, 0.3625], ["N", 0.6667, 0.6667, 0.3625], ["N", 0.8333, 1.0, 0.3625], ["N", 0.6667, 0.1667, 0.3625], ["N", 0.8333, 0.5, 0.3625], ["N", 0.0, 0.8333, 0.3625], ["N", 1.0, 0.3333, 0.3625], ["H", 0.3333, 1.0, 0.3407], ["H", 0.1667, 0.1667, 0.3407], ["H", 0.3333, 0.5, 0.3407], ["H", 0.5, 0.8333, 0.3407], ["H", 0.6667, 0.6667, 0.3407], ["H", 0.6667, 0.1667, 0.3407], ["H", 0.8333, 0.5, 0.3407], ["H", 0.0, 0.8333, 0.3407], ["H", 1.0, 0.3333, 0.3407], ["Ga", 0.0015, 0.4994, 0.0028], ["Ga", 0.1693, 0.8315, 0.0022], ["Ga", 0.9932, 0.9904, 0.9994], ["Ga", 0.1679, 0.3335, 0.9998], ["Ga", 0.3262, 0.6574, 0.9976], ["Ga", 0.3327, 0.1618, 0.0007], ["Ga", 0.5012, 0.49, 0.9987], ["Ga", 0.6656, 0.8365, 0.0005], ["Ga", 0.4987, 0.9964, 0.0023], ["Ga", 0.6669, 0.3296, 0.0011], ["Ga", 0.8328, 0.6612, 0.9958], ["Ga", 0.8389, 0.1678, 0.9986], ["N", 0.1694, 0.6648, 0.0147], ["N", 0.3337, 0.9963, 0.0157], ["N", 0.1623, 0.1602, 0.0125], ["N", 0.3392, 0.4999, 0.0128], ["N", 0.4937, 0.8247, 0.0129], ["N", 0.4994, 0.3249, 0.0151], ["N", 0.6692, 0.6672, 0.0105], ["N", 0.8325, 0.9998, 0.0145], ["N", 0.6686, 0.16, 0.0136], ["N", 0.833, 0.5027, 0.0143], ["N", 0.9977, 0.8256, 0.0124], ["N", 0.9983, 0.3317, 0.0143], ["Ga", 0.168, 0.6667, 0.0557], ["Ga", 0.3336, 0.0001, 0.0562], ["Ga", 0.1658, 0.1656, 0.0545], ["Ga", 0.3346, 0.5007, 0.0544], ["Ga", 0.4984, 0.8312, 0.0548], ["Ga", 0.4998, 0.332, 0.0556], ["Ga", 0.6677, 0.6666, 0.0538], ["Ga", 0.8335, 0.0008, 0.0553], ["Ga", 0.6678, 0.166, 0.0551], ["Ga", 0.8331, 0.5014, 0.0553], ["Ga", 0.9987, 0.8316, 0.0546], ["Ga", 0.9992, 0.3323, 0.0554], ["N", 0.0, 0.5, 0.0689], ["N", 0.1667, 0.8333, 0.0689], ["N", 0.0, 0.0, 0.0689], ["N", 0.1667, 0.3333, 0.0689], ["N", 0.3333, 0.6667, 0.0689], ["N", 0.3333, 0.1667, 0.0689], ["N", 0.5, 0.5, 0.0689], ["N", 0.6667, 0.8333, 0.0689], ["N", 0.5, 0.0, 0.0689], ["N", 0.6667, 0.3333, 0.0689], ["N", 0.8333, 0.6667, 0.0689], ["N", 0.8333, 0.1667, 0.0689], ["Ga", 0.0, 0.5, 0.1106], ["Ga", 0.1667, 0.8333, 0.1106], ["Ga", 0.0, 0.0, 0.1106], ["Ga", 0.1667, 0.3333, 0.1106], ["Ga", 0.3333, 0.6667, 0.1106], ["Ga", 0.3333, 0.1667, 0.1106], ["Ga", 0.5, 0.5, 0.1106], ["Ga", 0.6667, 0.8333, 0.1106], ["Ga", 0.5, 0.0, 0.1106], ["Ga", 0.6667, 0.3333, 0.1106], ["Ga", 0.8333, 0.6667, 0.1106], ["Ga", 0.8333, 0.1667, 0.1106], ["N", 0.1667, 0.6667, 0.1242], ["N", 0.3333, 1.0, 0.1242], ["N", 0.1667, 0.1667, 0.1242], ["N", 0.3333, 0.5, 0.1242], ["N", 0.5, 0.8333, 0.1242], ["N", 0.5, 0.3333, 0.1242], ["N", 0.6667, 0.6667, 0.1242], ["N", 0.8333, 1.0, 0.1242], ["N", 0.6667, 0.1667, 0.1242], ["N", 0.8333, 0.5, 0.1242], ["N", 0.0, 0.8333, 0.1242], ["N", 1.0, 0.3333, 0.1242], ["Ga", 0.1667, 0.6667, 0.1658], ["Ga", 0.3333, 1.0, 0.1658], ["Ga", 0.1667, 0.1667, 0.1658], ["Ga", 0.3333, 0.5, 0.1658], ["Ga", 0.5, 0.8333, 0.1658], ["Ga", 0.5, 0.3333, 0.1658], ["Ga", 0.6667, 0.6667, 0.1658], ["Ga", 0.8333, 1.0, 0.1658], ["Ga", 0.6667, 0.1667, 0.1658], ["Ga", 0.8333, 0.5, 0.1658], ["Ga", 0.0, 0.8333, 0.1658], ["Ga", 1.0, 0.3333, 0.1658], ["N", 0.0, 0.5, 0.1795], ["N", 0.1667, 0.8333, 0.1795], ["N", 0.0, 0.0, 0.1795], ["N", 0.1667, 0.3333, 0.1795], ["N", 0.3333, 0.6667, 0.1795], ["N", 0.3333, 0.1667, 0.1795], ["N", 0.5, 0.5, 0.1795], ["N", 0.6667, 0.8333, 0.1795], ["N", 0.5, 0.0, 0.1795], ["N", 0.6667, 0.3333, 0.1795], ["N", 0.8333, 0.6667, 0.1795], ["N", 0.8333, 0.1667, 0.1795], ["Ga", 0.0, 0.5, 0.2211], ["Ga", 0.1667, 0.8333, 0.2211], ["Ga", 0.0, 0.0, 0.2211], ["Ga", 0.1667, 0.3333, 0.2211], ["Ga", 0.3333, 0.6667, 0.2211], ["Ga", 0.3333, 0.1667, 0.2211], ["Ga", 0.5, 0.5, 0.2211], ["Ga", 0.6667, 0.8333, 0.2211], ["Ga", 0.5, 0.0, 0.2211], ["Ga", 0.6667, 0.3333, 0.2211], ["Ga", 0.8333, 0.6667, 0.2211], ["Ga", 0.8333, 0.1667, 0.2211], ["N", 0.1667, 0.6667, 0.2347], ["N", 0.3333, 1.0, 0.2347], ["N", 0.1667, 0.1667, 0.2347], ["N", 0.3333, 0.5, 0.2347], ["N", 0.5, 0.8333, 0.2347], ["N", 0.5, 0.3333, 0.2347], ["N", 0.6667, 0.6667, 0.2347], ["N", 0.8333, 1.0, 0.2347], ["N", 0.6667, 0.1667, 0.2347], ["N", 0.8333, 0.5, 0.2347], ["N", 0.0, 0.8333, 0.2347], ["N", 1.0, 0.3333, 0.2347], ["H", 0.3333, 1.0, 0.2565], ["H", 0.1667, 0.1667, 0.2565], ["H", 0.3333, 0.5, 0.2565], ["H", 0.5, 0.8333, 0.2565], ["H", 0.6667, 0.6667, 0.2565], ["H", 0.6667, 0.1667, 0.2565], ["H", 0.8333, 0.5, 0.2565], ["H", 0.0, 0.8333, 0.2565], ["H", 1.0, 0.3333, 0.2565], ["O", 0.8318, 0.6031, 0.9521], ["O", 0.6018, 0.7028, 0.7744], ["Be", 0.9094, 0.7703, 0.8142], ["Be", 0.6765, 0.9482, 0.658], ["O", 0.2887, 0.9031, 0.7765], ["Si", 0.9628, 0.074, 0.8329], ["Si", 0.17, 0.7514, 0.789], ["O", 0.7636, 0.3688, 0.8704], ["O", 0.0914, 0.2062, 0.8187], ["Si", 0.5306, 0.7682, 0.703], ["Si", 0.1995, 0.3201, 0.6772], ["Si", 0.7836, 0.0087, 0.8836], ["O", 0.6212, 0.9486, 0.7794], ["Be", 0.9389, 0.481, 0.7048], ["O", 0.1878, 0.8727, 0.8742], ["Si", 0.1581, 0.0775, 0.6499], ["Be", 0.1701, 0.5242, 0.7658], ["O", 0.8884, 0.8051, 0.6862], ["O", 0.0148, 0.5395, 0.9639], ["O", 0.8422, 0.9703, 0.7694], ["O", 0.2277, 0.3372, 0.8765], ["O", 0.2978, 0.8312, 0.6712], ["O", 0.8924, 0.6655, 0.8933], ["O", 0.0492, 0.7431, 0.6558], ["O", 0.2192, 0.7039, 0.817], ["O", 0.5385, 0.4387, 0.9647], ["Si", 0.3655, 0.6518, 0.9288], ["Si", 0.4528, 0.9654, 0.6694], ["O", 0.0051, 0.9809, 0.7294], ["O", 0.6109, 0.2987, 0.8263], ["Si", 0.0679, 0.7279, 0.8888], ["Si", 0.5021, 0.4695, 0.9331], ["O", 0.375, 0.6938, 0.7143], ["O", 0.8533, 0.4579, 0.7307], ["O", 0.1001, 0.5847, 0.6942], ["O", 0.4874, 0.5605, 0.6339], ["O", 0.8553, 0.4037, 0.9193], ["Be", 0.0872, 0.9449, 0.8021], ["Si", 0.033, 0.9088, 0.7041], ["O", 0.803, 0.9546, 0.9147], ["O", 0.6672, 0.9047, 0.9622], ["O", 0.9329, 0.2089, 0.715], ["O", 0.9321, 0.0634, 0.8667], ["O", 0.2329, 0.5154, 0.6253], ["O", 0.8519, 0.3387, 0.6822], ["O", 0.2596, 0.5574, 0.9038], ["Si", 0.2292, 0.2395, 0.9024], ["O", 0.1966, 0.8398, 0.9626], ["O", 0.8237, 0.2138, 0.7753], ["O", 0.0806, 0.2174, 0.7621], ["O", 0.8953, 0.1486, 0.9592], ["O", 0.2472, 0.0355, 0.628], ["Si", 0.3325, 0.9872, 0.9504], ["O", 0.916, 0.9217, 0.9634], ["O", 0.2909, 0.4879, 0.6779], ["O", 0.4507, 0.6757, 0.8291], ["O", 0.4747, 0.9832, 0.9621], ["Be", 0.0221, 0.0471, 0.7584], ["Si", 0.8284, 0.984, 0.948], ["O", 0.1938, 0.5222, 0.8483], ["O", 0.5767, 0.3368, 0.7191], ["O", 0.0076, 0.025, 0.6356], ["O", 0.6465, 0.8493, 0.7275], ["O", 0.0064, 0.3666, 0.884], ["O", 0.6731, 0.33, 0.6379], ["O", 0.1487, 0.0341, 0.7757], ["Si", 0.8571, 0.4664, 0.9501], ["O", 0.6162, 0.1323, 0.7344], ["O", 0.5292, 0.442, 0.7923], ["O", 0.1645, 0.3618, 0.9631], ["O", 0.7953, 0.6832, 0.6351], ["Si", 0.7065, 0.434, 0.7409], ["Si", 0.1741, 0.4465, 0.8786], ["Si", 0.3021, 0.0501, 0.7678], ["Si", 0.6698, 0.8549, 0.761], ["O", 0.3479, 0.9953, 0.9169], ["O", 0.4558, 0.585, 0.9402], ["Be", 0.3455, 0.5314, 0.6472], ["Si", 0.8463, 0.3129, 0.8914], ["Si", 0.1427, 0.7423, 0.6838], ["O", 0.9485, 0.467, 0.635], ["O", 0.2143, 0.4689, 0.792], ["O", 0.1039, 0.8114, 0.7101], ["O", 0.7463, 0.3307, 0.9672], ["Be", 0.1346, 0.6172, 0.842], ["O", 0.8191, 0.0616, 0.8202], ["O", 0.2323, 0.1122, 0.8865], ["O", 0.4677, 0.8118, 0.9206], ["O", 0.1184, 0.6912, 0.917], ["O", 0.5821, 0.6888, 0.6823], ["O", 0.0187, 0.6152, 0.861], ["O", 0.0493, 0.7889, 0.801], ["Be", 0.5391, 0.9039, 0.9454], ["O", 0.7682, 0.6581, 0.808], ["O", 0.3762, 0.3307, 0.919], ["Be", 0.7097, 0.2172, 0.7587], ["Si", 0.6544, 0.596, 0.7833], ["O", 0.1439, 0.0209, 0.6813], ["Be", 0.139, 0.3075, 0.7937], ["O", 0.1892, 0.2631, 0.709], ["Be", 0.1487, 0.6815, 0.9486], ["O", 0.7627, 0.1441, 0.8911], ["O", 0.1541, 0.4524, 0.734], ["Si", 0.8159, 0.4134, 0.6553], ["O", 0.6571, 0.8879, 0.8663], ["Be", 0.5501, 0.7803, 0.8474], ["Be", 0.2997, 0.5852, 0.8196], ["O", 0.9735, 0.9337, 0.8227], ["Si", 0.5521, 0.3091, 0.7968], ["O", 0.253, 0.2508, 0.6527], ["Be", 0.0587, 0.2441, 0.9464], ["O", 0.1278, 0.6345, 0.7654], ["O", 0.7129, 0.5736, 0.7525], ["O", 0.5536, 0.9041, 0.6813], ["O", 0.5024, 0.9999, 0.6367], ["O", 0.8239, 0.5391, 0.6756], ["Si", 0.3173, 0.0297, 0.8851], ["O", 0.3538, 0.0951, 0.7354], ["O", 0.0907, 0.1837, 0.9211], ["Si", 0.8986, 0.2169, 0.6816], ["O", 0.6366, 0.5384, 0.9127], ["Si", 0.7825, 0.0659, 0.7877], ["Si", 0.8856, 0.6976, 0.663], ["Si", 0.5062, 0.1648, 0.7194], ["Be", 0.2356, 0.5639, 0.7074], ["Be", 0.593, 0.2453, 0.8562], ["O", 0.4729, 0.0983, 0.6871], ["O", 0.4626, 0.1175, 0.8684], ["O", 0.2834, 0.6605, 0.9581], ["Be", 0.787, 0.6219, 0.9197], ["O", 0.6608, 0.8379, 0.6361], ["O", 0.7907, 0.0953, 0.6618], ["O", 0.3265, 0.1171, 0.9634], ["O", 0.0465, 0.2809, 0.6652], ["Si", 0.0865, 0.2836, 0.7313], ["Be", 0.8596, 0.5347, 0.8717], ["O", 0.4097, 0.1684, 0.7891], ["O", 0.667, 0.3311, 0.7704], ["Be", 0.6077, 0.6898, 0.6508]]}, "definitions": "The barrier for holes is the channel's valence edge less the insulator's, and that for electrons is the insulator's conduction edge less the channel's. By our own rule, the glass's valence edge passes over one filled level for every 20 anions, which in oxides usually puts it 0.2 to 0.7 eV under the highest, and with nitrogen can put it further. Its conduction edge passes over up to as many empty levels that are spread over fewer than ten atoms.", "run_times": ["r²SCAN and HSE06 on the channel's crystal (4 atoms): 11 s on 16 vCPUs (Intel Xeon).", "melt, quench and vibrations of the glass with PET-MAD, 6 runs (125 atoms): 1,884 to 1,982 s each on 4 vCPUs (AMD EPYC).", "r²SCAN relaxation of the glass in the DFT code, 6 runs (125 atoms): 118 to 364 s each on 16 vCPUs (AMD EPYC).", "levels of the glass in the DFT code, once with HSE06 and twice with dielectric-dependent PBE0, 6 runs (125 atoms): 246 to 397 s each on 16 vCPUs (AMD EPYC, Intel Xeon).", "melt and quench of the insulator on the channel with PET-MAD, 10 runs (307 atoms): 826 to 3,410 s each on 16 vCPUs (AMD EPYC, Intel Xeon).", "r²SCAN relaxation of the stack in the DFT code, 10 runs (397 atoms): 290 to 1,645 s each on 16 vCPUs (AMD EPYC, Intel Xeon)."]}